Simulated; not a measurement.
{"formula": "U4Re7Si6", "space_group": "Im-3m", "property": "plasma frequency and Fermi velocity", "method": {"name": "r²SCAN", "program": "The DFT code and BoltzTraP2 26.3.1", "known_error": "In our tests on 28 metals, its plasma frequencies missed the measured ones by 13% in the median and were mostly too high, most of all in the magnets Fe and FeSn, at 1.7 and 2.6 times the measured."}, "notes": ["BoltzTraP2 interpolated the bands from 84 irreducible k-points. The sums over the Fermi surface are at 300 K, without spin–orbit coupling. The plasma frequency is Drude's, unscreened. All electrons are taken to have one mean free path λ, which isn't calculated. Correlations that make electrons heavier are left out.", "In reality an actinide's 5f bands are much changed by spin–orbit coupling and by correlation, which are left out, so these figures are only a rough guide wherever those bands reach the Fermi level.", "These are the figures of the magnetic order that is given, and can change much with that order.", "The remaining notes are on the crystal's structure and ground state.", "A partly filled 5f shell has several states in r²SCAN, and a calculation can end in one that is up to 0.1 eV per atom above the lowest, with another gap and another ranking of the magnetic orders. In our tests, r²SCAN's volumes for metals with moments on uranium ran from 4% too small to 7% too large.", "DFT can miss strong correlation in the 5f bands of uranium, so the real states at the Fermi level may be quite different.", "r²SCAN can give a metal moments that are too large, or that the real one lacks, and can choose the wrong order."], "caution": "The crystal's structure or ground state is in some doubt; see the notes after the results.", "values": {"plasma_frequency_eV": 2.31, "rms_fermi_velocity_1e5_m_per_s": 2.64, "resistivity_times_mean_free_path_1e-16_ohm_m2": 29.5, "spin_polarisation_of_current_percent": -51}, "structure": {"cell": {"a": 8.224}, "sites": [["U", "8c", 0.25, 0.25, 0.25], ["Re", "2a", 0, 0, 0], ["Re", "12d", 0.25, 0, 0.5], ["Si", "12e", 0.3115, 0, 0]], "relaxed_in": "r²SCAN", "starting_structure": "a measured one from the Crystallography Open Database"}, "ground_state": {"method": "r²SCAN", "program": "dft", "energy_above_hull_meV_per_atom": 0, "magnetic_order": "ferromagnetic"}, "notes_on_the_results": {"notes": ["The mean plasma frequency is 1.15 eV for the majority spin and 2.00 eV for the minority spin, which add in squares. In these sums the two spins have 0.32 and 0.16 states per eV and atom, with root-mean-square velocities of 1.61 and 3.95 × 10⁵ m/s. With one relaxation time, the current's spin polarisation is 51%, in favour of the minority spin.", "The remaining notes are on the crystal's structure and ground state.", "The ground state's moments on uranium are the spins alone, without the orbital moments that spin–orbit coupling brings. The real moments on uranium, and their order, may be quite different, and in many such metals they vanish.", "Spin–orbit coupling takes the ground state's density of states at the Fermi level from 0.51 to 0.61 per eV per atom.", "Spin–orbit coupling takes the ground state's largest spin moment from 0.75 to 0.51 μB."]}, "run_times": {"this_property": ["r²SCAN single point with band energies, 5 runs (17 atoms, 7×7×7 k-mesh, spin-polarised): from 32 s (bands at 35 k-points) to 92 s (bands at 320 k-points) on 16 vCPUs (AMD EPYC), summing to 4.7 min.", "BoltzTraP2, band interpolation and Boltzmann transport, 3 runs (17 atoms, 17 bands): from 6 s (20 irreducible k-points) to 7 s (35 irreducible k-points) on 4 vCPUs (AMD EPYC), summing to 19 s.", "Together these used 76 vCPU-minutes."]}}